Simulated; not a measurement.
{"formula": "CdVO3Cl", "space_group": "Pnma", "property": "relaxed structure and formation energy", "method": {"name": "r²SCAN", "program": "dft", "known_error": "On oxides and halides in our tests, it missed measured formation enthalpies by 0.07 eV per atom and volumes by 1% on average. Its competing phases and elements may have used any of our builds. Put on one zero, their energies agreed within 0.13 meV per atom in nine of ten, but about one magnetic run in fifty ended in another state."}, "notes": ["A learned potential took the relaxation's first steps, and DFT finished it. No distortion of lower symmetry was looked for, except any that an order of spins or orbitals brings, so the crystal may be unstable against one.", "The hull is built from a list of measured and predicted phases of these elements, in the same method. Most of those were relaxed by a learned potential and then loosely by DFT, which in a few left the potential's cell as it was.", "In our tests the cohesive energies of 22 transition metals missed by 0.4 eV per atom on average, and a compound carries its elements' errors in proportion.", "A label such as O1 counts that element's sites, in the structure's order.", "The formation energy is relative to hcp Cd, bcc V, O₂ molecules and Cl₂ molecules.", "Our list of phases has no other structure of this formula, so none was compared.", "In our tests on thirteen oxides of pentavalent V, the gap in r²SCAN was from 13% narrower than the measured one to 30% wider, and more often wider."], "structure": {"cell": {"a": 15.822, "b": 3.643, "c": 6.864}, "sites": [["Cd", "4c", 0.1676, 0.25, 0.0769], ["V", "4c", 0.4962, 0.25, 0.8181], ["O", "4c", 0.0088, 0.25, 0.3953], ["O", "4c", 0.0786, 0.25, 0.822], ["O", "4c", 0.4074, 0.25, 0.6819], ["Cl", "4c", 0.2307, 0.25, 0.4401]], "relaxed_in": "r²SCAN", "before_relaxation": {"source": "a calculated one from the Materials Project", "space_group": "Pnma", "cell": {"a": 16.096, "b": 3.701, "c": 7}, "sites": [["Cd", "4c", 0.1681, 0.25, 0.0763], ["V", "4c", 0.4965, 0.25, 0.8192], ["O", "4c", 0.0082, 0.25, 0.3958], ["O", "4c", 0.0793, 0.25, 0.8209], ["O", "4c", 0.407, 0.25, 0.6834], ["Cl", "4c", 0.2319, 0.25, 0.4425]]}}, "values": {"formation_energy_eV_per_atom": -2.067, "energy_above_hull_meV_per_atom": 4, "cohesive_energy_eV_per_atom": 4.66, "band_gap_eV": 2.95, "gap_is_direct": false, "least_direct_gap_eV": 3.0, "density_g_per_cm3": 4.14, "volume_Å3_per_atom": 16.49, "magnetic_order": "none", "dimensions_of_bonding": 3, "is_polar": false, "nearest_neighbours_Å": {"V–O": 1.62, "Cd–O": 2.25, "Cd–Cl": 2.61}, "neighbours": {"Cd": "3 O (1 at 2.25 and 2 at 2.29 Å) and 3 Cl (2 at 2.61 and 1 at 2.69 Å) [CdO₃Cl₃ octahedron, angles 83 to 105°]", "V": "5 O (2 at 1.62 to 1.69 and 3 at 1.90 to 1.98 Å, the nearest two 110° apart)", "O1": "3 V (2 at 1.90 and 1 at 1.98 Å)", "O2": "1 V at 1.62 Å and 1 Cd at 2.25 Å (V–O–Cd 165°)", "O3": "1 V at 1.69 Å and 2 Cd at 2.29 Å", "Cl": "3 Cd (2 at 2.61 and 1 at 2.69 Å)"}, "shortest_distances_of_other_pairs_Å": {"V–V": 3.09, "Cd–V": 3.57, "Cd–Cd": 3.64}, "lowest_mixture_of_other_formulas": [{"formula": "CdV2O6", "space_group": "C2/m", "share_of_atoms": 0.75, "formation_energy_eV_per_atom": -2.302, "structure_is_from": "the Materials Project"}, {"formula": "CdCl2", "space_group": "R-3m", "share_of_atoms": 0.25, "formation_energy_eV_per_atom": -1.378, "structure_is_from": "the Materials Project"}], "energy_above_that_mixture_meV_per_atom": 4}, "notes_on_the_results": {"notes": ["Through its 3 O and 3 Cl, Cd shares edges with 2 Cd, and corners with 4 Cd (Cd–Cl–Cd 124°) and 3 V. Through its 5 O, V shares edges with 2 V, and corners with 3 Cd and 2 V (V–O–V 147°).", "No moments survive from a start with parallel spins.", "The band gap is indirect, from a point near k = (0, 0.29, 0.33) to a point near k = (0, 0.45, 0). The least direct gap lies at a point near k = (0.06, 0.34, 0.31). Here k is in the reciprocal axes of the conventional cell."]}, "run_times": {"relaxation_and_ground_state": ["r²SCAN single point (24 atoms, 24 k-points, spin-polarised): 29 s on 4 vCPUs (AMD EPYC).", "r²SCAN single point (24 atoms, 100 k-points): 8 s on 16 vCPUs (AMD EPYC).", "r²SCAN relaxation (24 atoms, 24 k-points, 8 steps): 17 s on 16 vCPUs (AMD EPYC).", "r²SCAN single point with band energies, 2 runs (24 atoms, 30 k-points): 12 s (bands at 59 k-points) and 14 s (bands at 51 k-points) on 16 vCPUs (AMD EPYC).", "r²SCAN single point with band energies (24 atoms, 30 k-points, bands at 15 k-points): 19 s on 4 vCPUs (AMD EPYC).", "Together these used 17 vCPU-minutes."]}}